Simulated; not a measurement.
{"material": "amorphous Si₀.₇B₀.₃O₀.₄₁N₀.₉₆ on 4H-SiC", "family": "amorphous insulators on GaN and silicon carbide", "design": {"channel": "4H-SiC", "host": "Si", "guest": "B", "share": 0.3, "nitrogen": 0.7}, "what": "one periodic stack of amorphous Si₀.₇B₀.₃O₀.₄₁N₀.₉₆ and 4H-SiC(0001), with two interfaces", "formula": "B16C120H24N58O25Si158", "method": "Quenched from the melt with the learned potential PET-MAD, and partly relaxed in r²SCAN with the channel's inner planes held. The barriers use this stack's line-up, HSE06 edges for the channel, and dielectric-dependent PBE0 edges for the vibrating glass. The channel is two mirrored halves, whose backs are capped with hydrogen and face each other across a gap.", "check_against_measurements": {"summary": "Barriers for holes were compared with 18 photoemission values from three groups, mostly of simple oxides on GaN. A change of insulator within one group's values was 0.63 eV off, against 1.03 eV for predicting no change, but among the metal oxides alone it was hardly better than predicting no change. Barriers for electrons failed the same check (1.6 eV off, no better than no change), and oxynitrides, the interface's own dipole and the other properties are unchecked.", "properties": {"barrier for holes": {"bar": "missed, with an error in a change of 0.63 eV, where 0.5 was allowed and predicting no change gives 1.03", "least_change_taken_as_resolved": "0.65 eV"}}, "failed": {"barrier for electrons": "an error in a change of 1.63 eV, against a bar of 0.50 and 1.60 for predicting no change"}}, "known_limit": "Against 12 measured cases on GaN and SiC, ten of this method's conduction edges were within about 0.8 eV, as often high as low. MgO's was about 3 eV too low, and that of an oxide of Al and Ti 1.5 eV too high. So a change in the barrier for electrons between insulators was no better than predicting none.", "caveats": ["By our own rule, a cell is partly crystallised if its cations' strongest Bragg peak is over half a perfect crystal's. Glassy ones have 0.15 to 0.4 of it, and some lie between.", "The hybrid's gaps of these glasses can miss those of real films by about 2 eV either way. Silica's is 9.9 eV against a measured 8.9 (Afanas'ev and Stesmans, 2000), and MgO's barriers on GaN are 2.3 eV for holes and 0.1 for electrons, against a measured 1.2 and 2.8 (Supardan and colleagues, 2019)."], "quench_ps": 13.8, "partly_crystallised": false, "strongest_bragg_peak_of_the_cations": 0.252, "barriers_ev": {"electrons": 3.394, "holes": -0.627}, "r2scan_gap_at_one_k_point_ev": 0.085, "largest_force_left_ev_angstrom": 0.061, "structure_from_learned_potential": {"lattice_angstrom": [[9.228, 5.328, 0.0], [-9.228, 5.328, 0.0], [0.0, 0.0, 46.223]], "sites_fractional": [["Si", 0.0029, 0.4969, 0.5902], ["Si", 0.1756, 0.8246, 0.5943], ["Si", 0.0034, 0.0087, 0.5961], ["Si", 0.1699, 0.3356, 0.5945], ["Si", 0.331, 0.6631, 0.5855], ["Si", 0.3349, 0.1744, 0.5941], ["Si", 0.5051, 0.5047, 0.5929], ["Si", 0.6676, 0.8362, 0.5932], ["Si", 0.4904, 0.0011, 0.5963], ["Si", 0.6636, 0.3366, 0.5953], ["Si", 0.8348, 0.6671, 0.5861], ["Si", 0.8317, 0.1692, 0.5921], ["C", 0.1648, 0.6625, 0.5765], ["C", 0.3293, 0.0007, 0.5805], ["C", 0.1669, 0.1671, 0.5798], ["C", 0.3375, 0.5012, 0.5781], ["C", 0.4979, 0.8359, 0.5811], ["C", 0.5023, 0.3377, 0.5794], ["C", 0.6691, 0.6709, 0.5789], ["C", 0.8338, 0.0012, 0.5799], ["C", 0.6605, 0.1668, 0.581], ["C", 0.8329, 0.499, 0.5789], ["C", 0.0056, 0.8349, 0.5835], ["C", 0.0009, 0.3312, 0.5785], ["Si", 0.1663, 0.666, 0.5365], ["Si", 0.3327, 0.0008, 0.5391], ["Si", 0.1662, 0.1665, 0.5391], ["Si", 0.3335, 0.4992, 0.5375], ["Si", 0.5003, 0.8351, 0.5383], ["Si", 0.5004, 0.3335, 0.5387], ["Si", 0.6665, 0.667, 0.5375], ["Si", 0.8342, 0.001, 0.5388], ["Si", 0.6643, 0.1665, 0.5393], ["Si", 0.8322, 0.4987, 0.5376], ["Si", 0.0022, 0.835, 0.5387], ["Si", 0.0003, 0.3322, 0.5382], ["C", 0.1667, 0.5, 0.5249], ["C", 0.3333, 0.8333, 0.5249], ["C", 0.1667, 1.0, 0.5249], ["C", 0.3333, 0.3333, 0.5249], ["C", 0.5, 0.6667, 0.5249], ["C", 0.5, 0.1667, 0.5249], ["C", 0.6667, 0.5, 0.5249], ["C", 0.8333, 0.8333, 0.5249], ["C", 0.6667, 1.0, 0.5249], ["C", 0.8333, 0.3333, 0.5249], ["C", 0.0, 0.6667, 0.5249], ["C", 0.0, 0.1667, 0.5249], ["Si", 0.1667, 0.5, 0.4839], ["Si", 0.3333, 0.8333, 0.4839], ["Si", 0.1667, 1.0, 0.4839], ["Si", 0.3333, 0.3333, 0.4839], ["Si", 0.5, 0.6667, 0.4839], ["Si", 0.5, 0.1667, 0.4839], ["Si", 0.6667, 0.5, 0.4839], ["Si", 0.8333, 0.8333, 0.4839], ["Si", 0.6667, 1.0, 0.4839], ["Si", 0.8333, 0.3333, 0.4839], ["Si", 0.0, 0.6667, 0.4839], ["Si", 0.0, 0.1667, 0.4839], ["C", 0.1667, 0.6667, 0.4703], ["C", 0.3333, 0.0, 0.4703], ["C", 0.1667, 0.1667, 0.4703], ["C", 0.3333, 0.5, 0.4703], ["C", 0.5, 0.8333, 0.4703], ["C", 0.5, 0.3333, 0.4703], ["C", 0.6667, 0.6667, 0.4703], ["C", 0.8333, 0.0, 0.4703], ["C", 0.6667, 0.1667, 0.4703], ["C", 0.8333, 0.5, 0.4703], ["C", 0.0, 0.8333, 0.4703], ["C", 0.0, 0.3333, 0.4703], ["Si", 0.1667, 0.6667, 0.4294], ["Si", 0.3333, 0.0, 0.4294], ["Si", 0.1667, 0.1667, 0.4294], ["Si", 0.3333, 0.5, 0.4294], ["Si", 0.5, 0.8333, 0.4294], ["Si", 0.5, 0.3333, 0.4294], ["Si", 0.6667, 0.6667, 0.4294], ["Si", 0.8333, 0.0, 0.4294], ["Si", 0.6667, 0.1667, 0.4294], ["Si", 0.8333, 0.5, 0.4294], ["Si", 0.0, 0.8333, 0.4294], ["Si", 0.0, 0.3333, 0.4294], ["C", 1.0, 0.5, 0.4159], ["C", 0.1667, 0.8333, 0.4159], ["C", 0.0, 0.0, 0.4159], ["C", 0.1667, 0.3333, 0.4159], ["C", 0.3333, 0.6667, 0.4159], ["C", 0.3333, 0.1667, 0.4159], ["C", 0.5, 0.5, 0.4159], ["C", 0.6667, 0.8333, 0.4159], ["C", 0.5, 1.0, 0.4159], ["C", 0.6667, 0.3333, 0.4159], ["C", 0.8333, 0.6667, 0.4159], ["C", 0.8333, 0.1667, 0.4159], ["Si", 1.0, 0.5, 0.375], ["Si", 0.1667, 0.8333, 0.375], ["Si", 0.0, 0.0, 0.375], ["Si", 0.1667, 0.3333, 0.375], ["Si", 0.3333, 0.6667, 0.375], ["Si", 0.3333, 0.1667, 0.375], ["Si", 0.5, 0.5, 0.375], ["Si", 0.6667, 0.8333, 0.375], ["Si", 0.5, 1.0, 0.375], ["Si", 0.6667, 0.3333, 0.375], ["Si", 0.8333, 0.6667, 0.375], ["Si", 0.8333, 0.1667, 0.375], ["C", 0.1667, 0.6667, 0.3613], ["C", 0.3333, 0.0, 0.3613], ["C", 0.1667, 0.1667, 0.3613], ["C", 0.3333, 0.5, 0.3613], ["C", 0.5, 0.8333, 0.3613], ["C", 0.5, 0.3333, 0.3613], ["C", 0.6667, 0.6667, 0.3613], ["C", 0.8333, 0.0, 0.3613], ["C", 0.6667, 0.1667, 0.3613], ["C", 0.8333, 0.5, 0.3613], ["C", 0.0, 0.8333, 0.3613], ["C", 0.0, 0.3333, 0.3613], ["H", 0.1667, 0.6667, 0.3382], ["H", 0.3333, 0.0, 0.3382], ["H", 0.1667, 0.1667, 0.3382], ["H", 0.3333, 0.5, 0.3382], ["H", 0.5, 0.8333, 0.3382], ["H", 0.5, 0.3333, 0.3382], ["H", 0.6667, 0.6667, 0.3382], ["H", 0.8333, 0.0, 0.3382], ["H", 0.6667, 0.1667, 0.3382], ["H", 0.8333, 0.5, 0.3382], ["H", 0.0, 0.8333, 0.3382], ["H", 0.0, 0.3333, 0.3382], ["Si", 0.0003, 0.5053, 0.9972], ["Si", 0.1639, 0.8348, 0.9979], ["Si", 0.0056, 0.0044, 0.9983], ["Si", 0.1782, 0.348, 0.9982], ["Si", 0.3315, 0.6704, 0.9995], ["Si", 0.333, 0.1677, 0.0075], ["Si", 0.5007, 0.5057, 0.0014], ["Si", 0.6629, 0.8329, 0.0024], ["Si", 0.4948, 0.9951, 0.0008], ["Si", 0.6536, 0.3276, 0.9988], ["Si", 0.8286, 0.676, 0.997], ["Si", 0.8347, 0.1693, 0.0066], ["C", 0.1635, 0.6674, 0.0131], ["C", 0.3329, 0.0013, 0.0144], ["C", 0.1675, 0.1734, 0.0122], ["C", 0.336, 0.5076, 0.0146], ["C", 0.4979, 0.8338, 0.0146], ["C", 0.4981, 0.3367, 0.0151], ["C", 0.6665, 0.669, 0.0146], ["C", 0.8362, 0.0025, 0.0131], ["C", 0.6653, 0.1668, 0.0127], ["C", 0.8273, 0.5011, 0.0089], ["C", 0.9976, 0.8363, 0.0126], ["C", 0.0031, 0.338, 0.0116], ["Si", 0.1656, 0.6665, 0.0539], ["Si", 0.3327, 0.9992, 0.0554], ["Si", 0.1664, 0.1679, 0.0548], ["Si", 0.3338, 0.5019, 0.0548], ["Si", 0.4987, 0.8323, 0.055], ["Si", 0.5002, 0.3345, 0.0558], ["Si", 0.6668, 0.6669, 0.055], ["Si", 0.8342, 0.9997, 0.0551], ["Si", 0.6663, 0.1667, 0.055], ["Si", 0.8328, 0.5014, 0.053], ["Si", 0.9991, 0.8332, 0.0537], ["Si", 0.0018, 0.3355, 0.0545], ["C", 0.1667, 0.5, 0.068], ["C", 0.3333, 0.8333, 0.068], ["C", 0.1667, 1.0, 0.068], ["C", 0.3333, 0.3333, 0.068], ["C", 0.5, 0.6667, 0.068], ["C", 0.5, 0.1667, 0.068], ["C", 0.6667, 0.5, 0.068], ["C", 0.8333, 0.8333, 0.068], ["C", 0.6667, 1.0, 0.068], ["C", 0.8333, 0.3333, 0.068], ["C", 0.0, 0.6667, 0.068], ["C", 0.0, 0.1667, 0.068], ["Si", 0.1667, 0.5, 0.1089], ["Si", 0.3333, 0.8333, 0.1089], ["Si", 0.1667, 1.0, 0.1089], ["Si", 0.3333, 0.3333, 0.1089], ["Si", 0.5, 0.6667, 0.1089], ["Si", 0.5, 0.1667, 0.1089], ["Si", 0.6667, 0.5, 0.1089], ["Si", 0.8333, 0.8333, 0.1089], ["Si", 0.6667, 1.0, 0.1089], ["Si", 0.8333, 0.3333, 0.1089], ["Si", 0.0, 0.6667, 0.1089], ["Si", 0.0, 0.1667, 0.1089], ["C", 0.1667, 0.6667, 0.1226], ["C", 0.3333, 0.0, 0.1226], ["C", 0.1667, 0.1667, 0.1226], ["C", 0.3333, 0.5, 0.1226], ["C", 0.5, 0.8333, 0.1226], ["C", 0.5, 0.3333, 0.1226], ["C", 0.6667, 0.6667, 0.1226], ["C", 0.8333, 0.0, 0.1226], ["C", 0.6667, 0.1667, 0.1226], ["C", 0.8333, 0.5, 0.1226], ["C", 0.0, 0.8333, 0.1226], ["C", 0.0, 0.3333, 0.1226], ["Si", 0.1667, 0.6667, 0.1634], ["Si", 0.3333, 0.0, 0.1634], ["Si", 0.1667, 0.1667, 0.1634], ["Si", 0.3333, 0.5, 0.1634], ["Si", 0.5, 0.8333, 0.1634], ["Si", 0.5, 0.3333, 0.1634], ["Si", 0.6667, 0.6667, 0.1634], ["Si", 0.8333, 0.0, 0.1634], ["Si", 0.6667, 0.1667, 0.1634], ["Si", 0.8333, 0.5, 0.1634], ["Si", 0.0, 0.8333, 0.1634], ["Si", 0.0, 0.3333, 0.1634], ["C", 1.0, 0.5, 0.1769], ["C", 0.1667, 0.8333, 0.1769], ["C", 0.0, 0.0, 0.1769], ["C", 0.1667, 0.3333, 0.1769], ["C", 0.3333, 0.6667, 0.1769], ["C", 0.3333, 0.1667, 0.1769], ["C", 0.5, 0.5, 0.1769], ["C", 0.6667, 0.8333, 0.1769], ["C", 0.5, 1.0, 0.1769], ["C", 0.6667, 0.3333, 0.1769], ["C", 0.8333, 0.6667, 0.1769], ["C", 0.8333, 0.1667, 0.1769], ["Si", 1.0, 0.5, 0.2179], ["Si", 0.1667, 0.8333, 0.2179], ["Si", 0.0, 0.0, 0.2179], ["Si", 0.1667, 0.3333, 0.2179], ["Si", 0.3333, 0.6667, 0.2179], ["Si", 0.3333, 0.1667, 0.2179], ["Si", 0.5, 0.5, 0.2179], ["Si", 0.6667, 0.8333, 0.2179], ["Si", 0.5, 1.0, 0.2179], ["Si", 0.6667, 0.3333, 0.2179], ["Si", 0.8333, 0.6667, 0.2179], ["Si", 0.8333, 0.1667, 0.2179], ["C", 0.1667, 0.6667, 0.2315], ["C", 0.3333, 0.0, 0.2315], ["C", 0.1667, 0.1667, 0.2315], ["C", 0.3333, 0.5, 0.2315], ["C", 0.5, 0.8333, 0.2315], ["C", 0.5, 0.3333, 0.2315], ["C", 0.6667, 0.6667, 0.2315], ["C", 0.8333, 0.0, 0.2315], ["C", 0.6667, 0.1667, 0.2315], ["C", 0.8333, 0.5, 0.2315], ["C", 0.0, 0.8333, 0.2315], ["C", 0.0, 0.3333, 0.2315], ["H", 0.1667, 0.6667, 0.2547], ["H", 0.3333, 0.0, 0.2547], ["H", 0.1667, 0.1667, 0.2547], ["H", 0.3333, 0.5, 0.2547], ["H", 0.5, 0.8333, 0.2547], ["H", 0.5, 0.3333, 0.2547], ["H", 0.6667, 0.6667, 0.2547], ["H", 0.8333, 0.0, 0.2547], ["H", 0.6667, 0.1667, 0.2547], ["H", 0.8333, 0.5, 0.2547], ["H", 0.0, 0.8333, 0.2547], ["H", 0.0, 0.3333, 0.2547], ["Si", 0.1824, 0.5767, 0.7769], ["Si", 0.027, 0.3994, 0.7265], ["B", 0.7674, 0.8154, 0.9515], ["N", 0.5772, 0.0026, 0.7779], ["Si", 0.0995, 0.8249, 0.6843], ["N", 0.8056, 0.0036, 0.6786], ["N", 0.8448, 0.5171, 0.7999], ["N", 0.4712, 0.4687, 0.8742], ["O", 0.119, 0.1653, 0.6864], ["O", 0.4757, 0.9713, 0.9665], ["N", 0.8391, 0.9062, 0.9261], ["N", 0.6387, 0.4531, 0.6976], ["Si", 0.2168, 0.7821, 0.826], ["B", 0.072, 0.6328, 0.6417], ["B", 0.9457, 0.5205, 0.6878], ["B", 0.9447, 0.5714, 0.8242], ["Si", 0.5203, 0.1056, 0.7605], ["O", 0.6856, 0.6068, 0.9078], ["N", 0.6729, 0.8411, 0.6303], ["O", 0.9656, 0.4984, 0.8459], ["Si", 0.619, 0.7928, 0.8544], ["N", 0.3607, 0.209, 0.631], ["Si", 0.7072, 0.993, 0.7984], ["N", 0.9908, 0.676, 0.9187], ["Si", 0.5953, 0.0783, 0.9082], ["O", 0.5067, 0.4985, 0.9664], ["Si", 0.3912, 0.0947, 0.6524], ["N", 0.8758, 0.0466, 0.7799], ["Si", 0.177, 0.8865, 0.7528], ["N", 0.5865, 0.0104, 0.706], ["N", 0.3029, 0.8377, 0.9145], ["N", 0.0482, 0.9039, 0.7694], ["Si", 0.4952, 0.6844, 0.7418], ["N", 0.6946, 0.3512, 0.6323], ["B", 0.5048, 0.238, 0.9423], ["Si", 0.7415, 0.9694, 0.9077], ["O", 0.4533, 0.5444, 0.8133], ["N", 0.9783, 0.4143, 0.9036], ["N", 0.1305, 0.8054, 0.7192], ["O", 0.5258, 0.1712, 0.9199], ["N", 0.9682, 0.8707, 0.6823], ["O", 0.3698, 0.3028, 0.7272], ["O", 0.243, 0.7869, 0.8602], ["Si", 0.3694, 0.3992, 0.9441], ["O", 0.7801, 0.4583, 0.9354], ["N", 0.4436, 0.9845, 0.633], ["N", 0.0392, 0.73, 0.8186], ["O", 0.3539, 0.9412, 0.816], ["O", 0.1225, 0.2136, 0.7402], ["Si", 0.8127, 0.8567, 0.6931], ["O", 0.0105, 0.4946, 0.9622], ["N", 0.1057, 0.6877, 0.7632], ["O", 0.0202, 0.024, 0.9633], ["O", 0.402, 0.6237, 0.6592], ["B", 0.6301, 0.5815, 0.701], ["Si", 0.9892, 0.2086, 0.7584], ["N", 0.0001, 0.4954, 0.6271], ["N", 0.6802, 0.671, 0.8554], ["N", 0.357, 0.6235, 0.7675], ["N", 0.3479, 0.5133, 0.9209], ["O", 0.6077, 0.7733, 0.7682], ["N", 0.5925, 0.6046, 0.7301], ["N", 0.5284, 0.0222, 0.8734], ["N", 0.7301, 0.9573, 0.8699], ["N", 0.1978, 0.7643, 0.6289], ["Si", 0.1456, 0.8333, 0.9284], ["O", 0.2293, 0.6478, 0.8098], ["N", 0.5237, 0.1825, 0.6776], ["O", 0.3863, 0.2586, 0.9396], ["O", 0.6728, 0.8381, 0.9674], ["Si", 0.2355, 0.3002, 0.7076], ["Si", 0.4886, 0.6903, 0.7954], ["Si", 0.6634, 0.3541, 0.6705], ["Si", 0.851, 0.3404, 0.6413], ["N", 0.6034, 0.8267, 0.818], ["N", 0.3433, 0.8069, 0.6762], ["Si", 0.3855, 0.8404, 0.8809], ["Si", 0.5403, 0.3554, 0.7295], ["Si", 0.3548, 0.5368, 0.8829], ["N", 0.8095, 0.7099, 0.9604], ["N", 0.7791, 0.1484, 0.9123], ["N", 0.2176, 0.9846, 0.6659], ["N", 0.5481, 0.2103, 0.7913], ["B", 0.6191, 0.5844, 0.8818], ["N", 0.9842, 0.0215, 0.6329], ["O", 0.096, 0.957, 0.9197], ["O", 0.5914, 0.4113, 0.8253], ["N", 0.1903, 0.4528, 0.7055], ["N", 0.2064, 0.4692, 0.8638], ["N", 0.3374, 0.6736, 0.9615], ["O", 0.9221, 0.2506, 0.8675], ["B", 0.4672, 0.868, 0.6976], ["N", 0.6702, 0.6958, 0.6799], ["N", 0.0295, 0.6491, 0.6701], ["B", 0.5575, 0.1312, 0.7042], ["Si", 0.8844, 0.8993, 0.7603], ["N", 0.0585, 0.4022, 0.7644], ["B", 0.8895, 0.2647, 0.8957], ["N", 0.887, 0.218, 0.7281], ["B", 0.0687, 0.6662, 0.7319], ["N", 0.4447, 0.7403, 0.7126], ["O", 0.5872, 0.2709, 0.9668], ["Si", 0.3472, 0.364, 0.6438], ["N", 0.2007, 0.3541, 0.6293], ["B", 0.6561, 0.034, 0.8573], ["Si", 0.0814, 0.0322, 0.665], ["N", 0.8385, 0.3777, 0.6766], ["Si", 0.0404, 0.4303, 0.8672], ["N", 0.8302, 0.1746, 0.6297], ["B", 0.2849, 0.5354, 0.9474], ["N", 0.9827, 0.5297, 0.718], ["Si", 0.6614, 0.3942, 0.7948], ["N", 0.6251, 0.4457, 0.7616], ["N", 0.8053, 0.7113, 0.7677], ["N", 0.571, 0.2091, 0.7301], ["Si", 0.4144, 0.8394, 0.9422], ["N", 0.4542, 0.7237, 0.8735], ["Si", 0.3155, 0.6248, 0.6884], ["Si", 0.7742, 0.0544, 0.7121], ["N", 0.5159, 0.5168, 0.6296], ["Si", 0.5388, 0.5134, 0.839], ["Si", 0.8156, 0.6241, 0.9289], ["Si", 0.8196, 0.0158, 0.643], ["B", 0.994, 0.9677, 0.935], ["Si", 0.952, 0.7037, 0.7849], ["N", 0.8104, 0.9194, 0.7275], ["N", 0.5681, 0.9101, 0.9216], ["Si", 0.5251, 0.0618, 0.8103], ["Si", 0.9521, 0.5047, 0.9296], ["N", 0.2196, 0.3881, 0.9623], ["N", 0.678, 0.0879, 0.8283], ["O", 0.3589, 0.3735, 0.6786], ["Si", 0.5705, 0.6752, 0.6497], ["B", 0.68, 0.5936, 0.7547], ["N", 0.1767, 0.8461, 0.9634], ["O", 0.345, 0.9978, 0.7553], ["B", 0.3301, 0.8467, 0.6464]]}, "structure_after_r2scan": {"lattice_angstrom": [[9.228, 5.328, 0.0], [-9.228, 5.328, 0.0], [0.0, 0.0, 46.223]], "sites_fractional": [["Si", 0.002, 0.4929, 0.5894], ["Si", 0.1782, 0.8217, 0.5929], ["Si", 0.0053, 0.0062, 0.596], ["Si", 0.1742, 0.3352, 0.5951], ["Si", 0.3205, 0.6681, 0.5924], ["Si", 0.337, 0.1721, 0.5944], ["Si", 0.5033, 0.5029, 0.5931], ["Si", 0.6662, 0.8328, 0.5935], ["Si", 0.4963, 0.9998, 0.5957], ["Si", 0.6646, 0.3345, 0.5957], ["Si", 0.8339, 0.665, 0.5868], ["Si", 0.8334, 0.1654, 0.592], ["C", 0.1601, 0.6594, 0.5753], ["C", 0.3324, 0.9992, 0.5804], ["C", 0.1687, 0.1654, 0.5797], ["C", 0.3358, 0.5068, 0.5797], ["C", 0.4967, 0.8331, 0.5811], ["C", 0.502, 0.3358, 0.5793], ["C", 0.6688, 0.6689, 0.5787], ["C", 0.8342, 0.9977, 0.5798], ["C", 0.6639, 0.1665, 0.5807], ["C", 0.8323, 0.4975, 0.5791], ["C", 0.0068, 0.8329, 0.5837], ["C", 0.0012, 0.3274, 0.5782], ["Si", 0.166, 0.6652, 0.5364], ["Si", 0.3329, 0.0, 0.5391], ["Si", 0.1668, 0.1667, 0.5393], ["Si", 0.3332, 0.5015, 0.539], ["Si", 0.4992, 0.8332, 0.5393], ["Si", 0.5002, 0.3332, 0.5389], ["Si", 0.666, 0.6665, 0.5377], ["Si", 0.834, 0.0005, 0.5389], ["Si", 0.6648, 0.1662, 0.5394], ["Si", 0.8319, 0.4985, 0.5378], ["Si", 0.0023, 0.8341, 0.5386], ["Si", 0.001, 0.3317, 0.5382], ["C", 0.1667, 0.5, 0.5249], ["C", 0.3333, 0.8333, 0.5249], ["C", 0.1667, 1.0, 0.5249], ["C", 0.3333, 0.3333, 0.5249], ["C", 0.5, 0.6667, 0.5249], ["C", 0.5, 0.1667, 0.5249], ["C", 0.6667, 0.5, 0.5249], ["C", 0.8333, 0.8333, 0.5249], ["C", 0.6667, 1.0, 0.5249], ["C", 0.8333, 0.3333, 0.5249], ["C", 0.0, 0.6667, 0.5249], ["C", 0.0, 0.1667, 0.5249], ["Si", 0.1667, 0.5, 0.4839], ["Si", 0.3333, 0.8333, 0.4839], ["Si", 0.1667, 1.0, 0.4839], ["Si", 0.3333, 0.3333, 0.4839], ["Si", 0.5, 0.6667, 0.4839], ["Si", 0.5, 0.1667, 0.4839], ["Si", 0.6667, 0.5, 0.4839], ["Si", 0.8333, 0.8333, 0.4839], ["Si", 0.6667, 1.0, 0.4839], ["Si", 0.8333, 0.3333, 0.4839], ["Si", 0.0, 0.6667, 0.4839], ["Si", 0.0, 0.1667, 0.4839], ["C", 0.1667, 0.6667, 0.4703], ["C", 0.3333, 0.0, 0.4703], ["C", 0.1667, 0.1667, 0.4703], ["C", 0.3333, 0.5, 0.4703], ["C", 0.5, 0.8333, 0.4703], ["C", 0.5, 0.3333, 0.4703], ["C", 0.6667, 0.6667, 0.4703], ["C", 0.8333, 0.0, 0.4703], ["C", 0.6667, 0.1667, 0.4703], ["C", 0.8333, 0.5, 0.4703], ["C", 0.0, 0.8333, 0.4703], ["C", 0.0, 0.3333, 0.4703], ["Si", 0.1667, 0.6667, 0.4294], ["Si", 0.3333, 0.0, 0.4294], ["Si", 0.1667, 0.1667, 0.4294], ["Si", 0.3333, 0.5, 0.4294], ["Si", 0.5, 0.8333, 0.4294], ["Si", 0.5, 0.3333, 0.4294], ["Si", 0.6667, 0.6667, 0.4294], ["Si", 0.8333, 0.0, 0.4294], ["Si", 0.6667, 0.1667, 0.4294], ["Si", 0.8333, 0.5, 0.4294], ["Si", 0.0, 0.8333, 0.4294], ["Si", 0.0, 0.3333, 0.4294], ["C", 1.0, 0.5, 0.4159], ["C", 0.1667, 0.8333, 0.4159], ["C", 0.0, 0.0, 0.4159], ["C", 0.1667, 0.3333, 0.4159], ["C", 0.3333, 0.6667, 0.4159], ["C", 0.3333, 0.1667, 0.4159], ["C", 0.5, 0.5, 0.4159], ["C", 0.6667, 0.8333, 0.4159], ["C", 0.5, 1.0, 0.4159], ["C", 0.6667, 0.3333, 0.4159], ["C", 0.8333, 0.6667, 0.4159], ["C", 0.8333, 0.1667, 0.4159], ["Si", 1.0, 0.5, 0.375], ["Si", 0.1667, 0.8333, 0.375], ["Si", 0.0, 0.0, 0.375], ["Si", 0.1667, 0.3333, 0.375], ["Si", 0.3333, 0.6667, 0.375], ["Si", 0.3333, 0.1667, 0.375], ["Si", 0.5, 0.5, 0.375], ["Si", 0.6667, 0.8333, 0.375], ["Si", 0.5, 1.0, 0.375], ["Si", 0.6667, 0.3333, 0.375], ["Si", 0.8333, 0.6667, 0.375], ["Si", 0.8333, 0.1667, 0.375], ["C", 0.1667, 0.6667, 0.3613], ["C", 0.3333, 0.0, 0.3613], ["C", 0.1667, 0.1667, 0.3613], ["C", 0.3333, 0.5, 0.3613], ["C", 0.5, 0.8333, 0.3613], ["C", 0.5, 0.3333, 0.3613], ["C", 0.6667, 0.6667, 0.3613], ["C", 0.8333, 0.0, 0.3613], ["C", 0.6667, 0.1667, 0.3613], ["C", 0.8333, 0.5, 0.3613], ["C", 0.0, 0.8333, 0.3613], ["C", 0.0, 0.3333, 0.3613], ["H", 0.1667, 0.6667, 0.3382], ["H", 0.3333, 0.0, 0.3382], ["H", 0.1667, 0.1667, 0.3382], ["H", 0.3333, 0.5, 0.3382], ["H", 0.5, 0.8333, 0.3382], ["H", 0.5, 0.3333, 0.3382], ["H", 0.6667, 0.6667, 0.3382], ["H", 0.8333, 0.0, 0.3382], ["H", 0.6667, 0.1667, 0.3382], ["H", 0.8333, 0.5, 0.3382], ["H", 0.0, 0.8333, 0.3382], ["H", 0.0, 0.3333, 0.3382], ["Si", 0.0014, 0.5027, 0.9972], ["Si", 0.1643, 0.8325, 0.9976], ["Si", 0.0061, 0.0022, 0.9984], ["Si", 0.1782, 0.3456, 0.9983], ["Si", 0.3326, 0.6686, 0.9991], ["Si", 0.3338, 0.1662, 0.0067], ["Si", 0.5019, 0.5037, 0.0013], ["Si", 0.6641, 0.831, 0.0022], ["Si", 0.4959, 0.9941, 0.0006], ["Si", 0.6549, 0.3249, 0.9989], ["Si", 0.8299, 0.6733, 0.9973], ["Si", 0.8345, 0.1672, 0.0042], ["C", 0.1647, 0.6659, 0.0131], ["C", 0.333, 0.9998, 0.0142], ["C", 0.168, 0.1715, 0.0125], ["C", 0.337, 0.5059, 0.0146], ["C", 0.499, 0.8323, 0.0145], ["C", 0.4987, 0.3348, 0.0151], ["C", 0.6671, 0.667, 0.0148], ["C", 0.8366, 0.0004, 0.0131], ["C", 0.6649, 0.1647, 0.0133], ["C", 0.8285, 0.4989, 0.0093], ["C", 0.9988, 0.8345, 0.0128], ["C", 0.0041, 0.3367, 0.0119], ["Si", 0.1658, 0.6661, 0.0536], ["Si", 0.3329, 0.9992, 0.055], ["Si", 0.1666, 0.1675, 0.0546], ["Si", 0.3339, 0.5018, 0.0545], ["Si", 0.499, 0.8321, 0.0547], ["Si", 0.5001, 0.3339, 0.0555], ["Si", 0.6667, 0.6666, 0.0548], ["Si", 0.8341, 0.9999, 0.0546], ["Si", 0.6666, 0.1661, 0.0546], ["Si", 0.8328, 0.5006, 0.0528], ["Si", 0.9993, 0.8329, 0.0535], ["Si", 0.0014, 0.3346, 0.054], ["C", 0.1667, 0.5, 0.068], ["C", 0.3333, 0.8333, 0.068], ["C", 0.1667, 1.0, 0.068], ["C", 0.3333, 0.3333, 0.068], ["C", 0.5, 0.6667, 0.068], ["C", 0.5, 0.1667, 0.068], ["C", 0.6667, 0.5, 0.068], ["C", 0.8333, 0.8333, 0.068], ["C", 0.6667, 1.0, 0.068], ["C", 0.8333, 0.3333, 0.068], ["C", 0.0, 0.6667, 0.068], ["C", 0.0, 0.1667, 0.068], ["Si", 0.1667, 0.5, 0.1089], ["Si", 0.3333, 0.8333, 0.1089], ["Si", 0.1667, 1.0, 0.1089], ["Si", 0.3333, 0.3333, 0.1089], ["Si", 0.5, 0.6667, 0.1089], ["Si", 0.5, 0.1667, 0.1089], ["Si", 0.6667, 0.5, 0.1089], ["Si", 0.8333, 0.8333, 0.1089], ["Si", 0.6667, 1.0, 0.1089], ["Si", 0.8333, 0.3333, 0.1089], ["Si", 0.0, 0.6667, 0.1089], ["Si", 0.0, 0.1667, 0.1089], ["C", 0.1667, 0.6667, 0.1226], ["C", 0.3333, 0.0, 0.1226], ["C", 0.1667, 0.1667, 0.1226], ["C", 0.3333, 0.5, 0.1226], ["C", 0.5, 0.8333, 0.1226], ["C", 0.5, 0.3333, 0.1226], ["C", 0.6667, 0.6667, 0.1226], ["C", 0.8333, 0.0, 0.1226], ["C", 0.6667, 0.1667, 0.1226], ["C", 0.8333, 0.5, 0.1226], ["C", 0.0, 0.8333, 0.1226], ["C", 0.0, 0.3333, 0.1226], ["Si", 0.1667, 0.6667, 0.1634], ["Si", 0.3333, 0.0, 0.1634], ["Si", 0.1667, 0.1667, 0.1634], ["Si", 0.3333, 0.5, 0.1634], ["Si", 0.5, 0.8333, 0.1634], ["Si", 0.5, 0.3333, 0.1634], ["Si", 0.6667, 0.6667, 0.1634], ["Si", 0.8333, 0.0, 0.1634], ["Si", 0.6667, 0.1667, 0.1634], ["Si", 0.8333, 0.5, 0.1634], ["Si", 0.0, 0.8333, 0.1634], ["Si", 0.0, 0.3333, 0.1634], ["C", 1.0, 0.5, 0.1769], ["C", 0.1667, 0.8333, 0.1769], ["C", 0.0, 0.0, 0.1769], ["C", 0.1667, 0.3333, 0.1769], ["C", 0.3333, 0.6667, 0.1769], ["C", 0.3333, 0.1667, 0.1769], ["C", 0.5, 0.5, 0.1769], ["C", 0.6667, 0.8333, 0.1769], ["C", 0.5, 1.0, 0.1769], ["C", 0.6667, 0.3333, 0.1769], ["C", 0.8333, 0.6667, 0.1769], ["C", 0.8333, 0.1667, 0.1769], ["Si", 1.0, 0.5, 0.2179], ["Si", 0.1667, 0.8333, 0.2179], ["Si", 0.0, 0.0, 0.2179], ["Si", 0.1667, 0.3333, 0.2179], ["Si", 0.3333, 0.6667, 0.2179], ["Si", 0.3333, 0.1667, 0.2179], ["Si", 0.5, 0.5, 0.2179], ["Si", 0.6667, 0.8333, 0.2179], ["Si", 0.5, 1.0, 0.2179], ["Si", 0.6667, 0.3333, 0.2179], ["Si", 0.8333, 0.6667, 0.2179], ["Si", 0.8333, 0.1667, 0.2179], ["C", 0.1667, 0.6667, 0.2315], ["C", 0.3333, 0.0, 0.2315], ["C", 0.1667, 0.1667, 0.2315], ["C", 0.3333, 0.5, 0.2315], ["C", 0.5, 0.8333, 0.2315], ["C", 0.5, 0.3333, 0.2315], ["C", 0.6667, 0.6667, 0.2315], ["C", 0.8333, 0.0, 0.2315], ["C", 0.6667, 0.1667, 0.2315], ["C", 0.8333, 0.5, 0.2315], ["C", 0.0, 0.8333, 0.2315], ["C", 0.0, 0.3333, 0.2315], ["H", 0.1667, 0.6667, 0.2547], ["H", 0.3333, 0.0, 0.2547], ["H", 0.1667, 0.1667, 0.2547], ["H", 0.3333, 0.5, 0.2547], ["H", 0.5, 0.8333, 0.2547], ["H", 0.5, 0.3333, 0.2547], ["H", 0.6667, 0.6667, 0.2547], ["H", 0.8333, 0.0, 0.2547], ["H", 0.6667, 0.1667, 0.2547], ["H", 0.8333, 0.5, 0.2547], ["H", 0.0, 0.8333, 0.2547], ["H", 0.0, 0.3333, 0.2547], ["Si", 0.1976, 0.5693, 0.777], ["Si", 0.0411, 0.393, 0.7266], ["B", 0.7696, 0.8098, 0.9518], ["N", 0.5908, 0.9961, 0.778], ["Si", 0.1139, 0.8156, 0.6833], ["N", 0.8208, 0.9967, 0.6789], ["N", 0.858, 0.5077, 0.7994], ["N", 0.4779, 0.4606, 0.8744], ["O", 0.1343, 0.153, 0.6862], ["O", 0.4759, 0.9674, 0.9666], ["N", 0.844, 0.9026, 0.927], ["N", 0.6503, 0.4462, 0.698], ["Si", 0.2268, 0.7739, 0.8256], ["B", 0.0997, 0.6174, 0.6409], ["B", 0.9642, 0.5146, 0.6868], ["B", 0.9554, 0.5647, 0.8239], ["Si", 0.5326, 0.0979, 0.7606], ["O", 0.6865, 0.6011, 0.9093], ["N", 0.6783, 0.8346, 0.6306], ["O", 0.9732, 0.494, 0.8468], ["Si", 0.632, 0.7868, 0.8547], ["N", 0.3693, 0.2031, 0.6311], ["Si", 0.7196, 0.9853, 0.7985], ["N", 0.9939, 0.6712, 0.9188], ["Si", 0.6, 0.0747, 0.9082], ["O", 0.5091, 0.4935, 0.9665], ["Si", 0.4013, 0.0878, 0.6522], ["N", 0.8896, 0.04, 0.7798], ["Si", 0.1905, 0.8761, 0.7523], ["N", 0.6043, 0.0057, 0.706], ["N", 0.3084, 0.8343, 0.9144], ["N", 0.0599, 0.8925, 0.7683], ["Si", 0.5102, 0.6794, 0.7425], ["N", 0.7025, 0.347, 0.6324], ["B", 0.5076, 0.2313, 0.9426], ["Si", 0.7471, 0.9653, 0.9081], ["O", 0.4683, 0.5373, 0.8135], ["N", 0.987, 0.4105, 0.9042], ["N", 0.15, 0.7994, 0.7181], ["O", 0.5284, 0.1662, 0.92], ["N", 0.9786, 0.8567, 0.6815], ["O", 0.3823, 0.292, 0.7271], ["O", 0.2509, 0.7767, 0.86], ["Si", 0.371, 0.3925, 0.9444], ["O", 0.7841, 0.4527, 0.9354], ["N", 0.4567, 0.9817, 0.6324], ["N", 0.0501, 0.7229, 0.8181], ["O", 0.366, 0.9318, 0.816], ["O", 0.1357, 0.2057, 0.7398], ["Si", 0.8259, 0.8483, 0.6932], ["O", 0.0123, 0.4907, 0.9624], ["N", 0.1225, 0.6805, 0.7623], ["O", 0.0273, 0.0224, 0.9636], ["O", 0.4131, 0.6141, 0.6602], ["B", 0.6417, 0.5743, 0.7015], ["Si", 0.0033, 0.2014, 0.7584], ["N", 0.0098, 0.4847, 0.626], ["N", 0.6899, 0.6632, 0.8565], ["N", 0.3727, 0.6167, 0.7683], ["N", 0.3511, 0.5056, 0.9208], ["O", 0.6239, 0.7711, 0.7684], ["N", 0.6069, 0.6003, 0.7304], ["N", 0.5356, 0.0161, 0.8735], ["N", 0.7379, 0.9514, 0.8707], ["N", 0.2417, 0.7343, 0.6261], ["Si", 0.1499, 0.8287, 0.9279], ["O", 0.2379, 0.638, 0.8101], ["N", 0.5336, 0.1732, 0.6777], ["O", 0.3868, 0.2496, 0.9415], ["O", 0.6719, 0.8294, 0.9673], ["Si", 0.2471, 0.2902, 0.7081], ["Si", 0.5065, 0.6839, 0.7956], ["Si", 0.673, 0.3469, 0.6711], ["Si", 0.8586, 0.334, 0.641], ["N", 0.6202, 0.8189, 0.8183], ["N", 0.3666, 0.8065, 0.676], ["Si", 0.3929, 0.8343, 0.8807], ["Si", 0.5529, 0.3463, 0.7299], ["Si", 0.3641, 0.5309, 0.8827], ["N", 0.8129, 0.7051, 0.9607], ["N", 0.7845, 0.1453, 0.9128], ["N", 0.2234, 0.9689, 0.6626], ["N", 0.5578, 0.2028, 0.7914], ["B", 0.6251, 0.5767, 0.8826], ["N", 0.9893, 0.0144, 0.6328], ["O", 0.101, 0.9533, 0.92], ["O", 0.6081, 0.4063, 0.8259], ["N", 0.2042, 0.4456, 0.7057], ["N", 0.2136, 0.4631, 0.8642], ["N", 0.3407, 0.6697, 0.9613], ["O", 0.9316, 0.2458, 0.8683], ["B", 0.4852, 0.8638, 0.6983], ["N", 0.6819, 0.6876, 0.68], ["N", 0.0563, 0.6431, 0.6684], ["B", 0.5715, 0.1238, 0.7045], ["Si", 0.8969, 0.8908, 0.7606], ["N", 0.0728, 0.3949, 0.7644], ["B", 0.8969, 0.2605, 0.8963], ["N", 0.9017, 0.2116, 0.7281], ["B", 0.0869, 0.6598, 0.731], ["N", 0.4558, 0.7354, 0.7138], ["O", 0.5913, 0.2655, 0.9669], ["Si", 0.3551, 0.3578, 0.6443], ["N", 0.2084, 0.3472, 0.6297], ["B", 0.6644, 0.0276, 0.8576], ["Si", 0.0887, 0.0206, 0.6643], ["N", 0.8509, 0.3742, 0.6761], ["Si", 0.0468, 0.4254, 0.8676], ["N", 0.8344, 0.167, 0.6296], ["B", 0.289, 0.5311, 0.9471], ["N", 0.999, 0.524, 0.7169], ["Si", 0.6733, 0.3862, 0.7949], ["N", 0.6376, 0.4378, 0.7616], ["N", 0.8157, 0.7033, 0.7686], ["N", 0.5851, 0.2014, 0.7302], ["Si", 0.4191, 0.8359, 0.9421], ["N", 0.4642, 0.7177, 0.8738], ["Si", 0.3293, 0.6185, 0.6896], ["Si", 0.7894, 0.0472, 0.7125], ["N", 0.5244, 0.511, 0.6296], ["Si", 0.5514, 0.5056, 0.8394], ["Si", 0.8187, 0.6188, 0.9292], ["Si", 0.826, 0.0088, 0.6433], ["B", 0.9989, 0.9631, 0.9354], ["Si", 0.963, 0.6944, 0.7844], ["N", 0.828, 0.9136, 0.7274], ["N", 0.5749, 0.9083, 0.9224], ["Si", 0.5364, 0.0547, 0.8103], ["Si", 0.9561, 0.5005, 0.9296], ["N", 0.2224, 0.3838, 0.9623], ["N", 0.6876, 0.0787, 0.8286], ["O", 0.3696, 0.3652, 0.6788], ["Si", 0.581, 0.6676, 0.6502], ["B", 0.6915, 0.5857, 0.7552], ["N", 0.1775, 0.8401, 0.9632], ["O", 0.3583, 0.9886, 0.7549], ["B", 0.3619, 0.8411, 0.6464]]}, "definitions": "The barrier for holes is the channel's valence edge less the insulator's, and that for electrons is the insulator's conduction edge less the channel's. By our own rule, the glass's valence edge passes over one filled level for every 20 anions, which in oxides usually puts it 0.2 to 0.7 eV under the highest, and with nitrogen can put it further. Its conduction edge passes over up to as many empty levels that are spread over fewer than ten atoms.", "run_times": ["r²SCAN and HSE06 on the channel's crystal (8 atoms): 8 s on 16 vCPUs (Intel Xeon).", "melt, quench and vibrations of the glass with PET-MAD, 6 runs (135 atoms): 1,531 to 3,110 s each on 4 vCPUs (AMD EPYC, Intel Xeon).", "r²SCAN relaxation of the glass in the DFT code, with no result, 2 runs: 407 to 924 s each on 16 vCPUs (Intel Xeon).", "r²SCAN relaxation of the glass in the DFT code, 4 runs (135 atoms): 185 to 404 s each on 16 vCPUs (Intel Xeon).", "levels of the glass in the DFT code, once with HSE06 and twice with dielectric-dependent PBE0, 4 runs (135 atoms): 255 to 392 s each on 16 vCPUs (Intel Xeon).", "melt and quench of the insulator on the channel with PET-MAD, 10 runs (305 atoms): 1,459 to 2,209 s each on 16 vCPUs (AMD EPYC).", "r²SCAN relaxation of the stack in the DFT code, 10 runs (401 atoms): 203 to 559 s each on 16 vCPUs (Intel Xeon)."]}